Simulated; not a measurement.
{"title": "Diffusion of K through WSi₂, by Si vacancies", "series": ["Guests in WSi₂, on the Si site", "K in silicides, on a non-metal's site"], "method": "Plane-wave PAW DFT in our DFT code, in a neutral periodic cell of the ideal crystal, of fixed size, at 0 K, with no zero-point energy or spin–orbit coupling. The learned potential PET-OMat-S 1.0 proposed starting structures, and gives none of the values. r²SCAN relaxed them with quicker settings: a 2×2×2 k-mesh, a smearing of 0.2 eV, coarser grids, larger cores for a host's late metals, and plane waves that fade out around 390 eV. r²SCAN's energies are single points at those structures, on a 5×5×5 mesh (interpolated from a coarser one) with that cutoff at 390 eV and a search for lower electronic and magnetic states, and are extrapolated from a smearing of 0.1 eV to none. PBEsol, RPBE and optB86b-vdW gave single points on the coarse mesh, with spin only where r²SCAN has moments and with those structures stretched to each one's own lattice, and take r²SCAN's correction for the mesh.", "search": "The potential found 13 forms and tried 50 paths between them. r²SCAN then made 9 relaxations, screened the saddles that could matter by single points, and made 4 climbing-image elastic bands, from bent starts. No saddle's vibrations were calculated. The search allows one vacancy, within 4.7 Å of the guest, and at most one host atom on a wrong site, so it leaves out clusters of vacancies. This is diffusion through the perfect lattice, while in a real film grain boundaries are often much faster.", "definitions": "The migration barrier is the highest saddle of the lowest path found on which the guest can travel without end, over the defect's lowest form. The pair has to travel as a whole, so the vacancy must also get round the guest, or leave it and come back. A binding energy is positive where the two attract. The activation energies are the highest saddle over the lone guest on its site, with and without the cost of making the vacancy, and hold at low temperature while few guests are paired. But where a vacancy costs less than the binding energy, most guests on these sites are paired in equilibrium, so the one with equilibrium vacancies counts from the pair, and equals the migration barrier. Clusters aren't allowed for. A guest that prefers another sort of site has to pay that difference too. A removed host atom goes to a reservoir at either of two limits. Each is where the host meets that pure element (body-centred cubic W; diamond-cubic Si) or, if that comes first, where the other element's vacancies cost nothing. Each method has its own limits, which are named as in r²SCAN. These are outer bounds, which ignore antisites, the host's other compounds and any that the guest would form. A relaxation volume is by how much the defect would swell the crystal at a fixed shape (which the bulk modulus also assumes), and directions are on the conventional cell's three axes.", "known_errors": "Against measurements, the main method's activation energies with equilibrium vacancies, taken at a pure element's chemical potential or midway between the two and not at these records' narrower limits, were 51% off on average (2.25 eV, and at worst 101% too high, for Mo in MoSi₂) for 10 cases in TiC, ZrC, NbC, NiAl, MoSi₂, TiSi₂, CoSi₂ and TiN, and 9 were too high. That misses our mark for the values. The other functionals erred alike. The cell's size and the search's limits explain a part. The rest, which wasn't tested, is probably that real samples are off stoichiometry, and diffuse by clusters of defects or along boundaries. So diffusion in a real film may be many decades faster. The barrier wasn't checked apart from the other terms. In tests, a final mesh 1.6 times as dense moved 9 barriers by 0.01 eV on average (0.4% of their size, and 0.03 eV at most), and 21 vacancies' formation energies by 0.03 eV on average (1.4% of their size, and 0.13 eV at most). Cells of twice the size moved 14 barriers by 0.09 eV on average (3.0% of their size, and 0.39 eV at most), and 12 vacancies' formation energies by 0.07 eV on average (2.3% of their size, and 0.29 eV at most). VASP in our DFT code's place moved 7 barriers by 0.01 eV on average (0.3% of their size, and 0.02 eV at most), and 4 vacancies' formation energies by 0.01 eV on average (0.3% of their size, and 0.02 eV at most). The search can miss a lower path or form. Of 53 routes that a test searched again, twice as hard and with other potentials, 4 ended with a saddle or a resting form over 0.1 eV lower, and 2 with one that much higher, by up to 23% of the barrier. Binding energies are less sure in proportion. The denser mesh moved 7 of them by 0.03 eV on average (9% of their size, and 0.06 eV at most), and the larger cells moved 10 by 0.04 eV (10%, and 0.14 eV at most).", "host": {"name": "WSi₂", "structure": "tetragonal MoSi₂ type", "space_group": "I4/mmm (139)", "r²SCAN lattice constants, Å": [3.212, 3.212, 7.804], "r²SCAN bulk modulus, GPa": 234, "supercell": "192 sites, at least 15.03 Å from their images", "formation energy, eV per atom": {"r²SCAN": -0.31, "PBEsol": -0.45, "RPBE": -0.3, "optB86b-vdW": -0.31}, "r²SCAN mean Bader charges, e": {"W": 0.09, "Si": -0.04}, "r²SCAN chemical potentials, in eV from the pure elements'": {"Si-rich": {"W": -0.94}}}, "values": {"migration barrier, eV": {"r²SCAN": 1.55, "PBEsol": 1.47, "RPBE": 1.42, "optB86b-vdW": 1.39}, "vacancy's formation energy, eV": {"against pure Si": {"PBEsol": 2.3, "RPBE": 1.8, "optB86b-vdW": 1.94}, "Si-rich": {"PBEsol": 2.3, "RPBE": 1.8, "optB86b-vdW": 1.94}}, "activation energy with equilibrium vacancies, eV": {"Si-rich": {"PBEsol": 2.62, "RPBE": 2.11, "optB86b-vdW": 2.25}}, "binding energy of the lowest pair, eV": {"r²SCAN": 1.15, "PBEsol": 1.16, "RPBE": 1.12, "optB86b-vdW": 1.08}, "activation energy at a fixed concentration of vacancies, eV": {"r²SCAN": 0.4, "PBEsol": 0.31, "RPBE": 0.3, "optB86b-vdW": 0.31}, "r²SCAN binding energy of a pair 4.51 Å apart, partly with the quicker settings, eV": 0.01, "the path's highest hop that moves the guest": {"in which": "the guest moves 1.58 Å", "its top over the lowest pair, eV": {"r²SCAN": 0.3, "PBEsol": 0.31, "RPBE": 0.34, "optB86b-vdW": 0.34}}, "directions": "That barrier is for travel within the (0 0 1) plane or any equivalent. A vacancy that goes further than 4.7 Å from the guest wasn't tried, and might open more directions at that barrier.", "migration barrier in all three dimensions (an upper bound), eV": {"r²SCAN": 2.45, "PBEsol": 2.34, "RPBE": 2.21, "optB86b-vdW": 2.1}}, "rates": {"about": "Each is log₁₀ of a rate in s⁻¹, as ν exp(−E/kT) with that functional's energy. ν is 6.7 THz, the frequency in a sine-shaped well of the limiting hop's r²SCAN height, length and mass. That leaves out the entropy and the number of equivalent hops, which can add two or more decades, and an error of 0.1 eV is 0.75 decades at 400 °C.", "one pair's passages over the highest saddle": {"100 °C": {"r²SCAN": -8.1, "PBEsol": -7.1, "RPBE": -6.3, "optB86b-vdW": -5.9}, "400 °C": {"r²SCAN": 1.2, "PBEsol": 1.8, "RPBE": 2.2, "optB86b-vdW": 2.5}, "800 °C": {"r²SCAN": 5.5, "PBEsol": 5.9, "RPBE": 6.2, "optB86b-vdW": 6.3}}}, "the lowest form, in r²SCAN": {"form": "The guest is on a site of Si, 0.57 Å from its centre. Empty site: Si (2.1 Å from the guest).", "guest's nearest atoms' distances, Å": {"W": [2.41, 2.75, 2.99, 2.99], "Si": [2.66, 2.66, 2.89, 2.91, 2.91, 2.97]}, "guest's Bader charge, e": 0.46, "guest's Bader volume, Å³": 12.4, "guest's moment, μB": 0.0, "relaxation volume, Å³": 8.7}, "the highest saddle, in r²SCAN": {"on a hop in which": "an atom of Si moves 2.44 Å", "guest's nearest atoms' distances, Å": {"W": [2.45, 2.89, 2.91, 2.92, 2.95], "Si": [2.66, 2.68, 2.7, 2.71, 2.86, 3.11]}, "guest's Bader charge, e": 0.43, "guest's Bader volume, Å³": 11.9, "guest's moment, μB": 0.0, "relaxation volume, Å³": 11.3, "atoms around the guest (x y z from it, Å)": "W -0.07 -0.08 -2.45; Si 1.70 -1.76 -1.04; Si -1.72 1.81 -0.98; Si -1.77 -1.76 -1.04; Si 1.42 2.20 -0.73; Si -0.04 -0.01 2.86; W 1.69 1.61 1.72; W 1.64 -1.73 1.68; W -1.76 1.59 1.69; W -1.72 -1.72 1.67; Si 3.09 -0.01 0.32; Si -0.04 -3.18 0.34; Si -3.19 -0.03 0.33"}, "path": {"about": "Energies here are r²SCAN's with the quicker settings, over form A, which is the lowest with the final ones. These hops can be repeated without end, and each round advances the guest by 1.61 Å along [1 0 0] on average.", "forms": {"A": {"energy, eV": 0.0, "form": "The guest is on a site of Si, 0.57 Å from its centre. Empty site: Si (2.1 Å from the guest)."}, "B": {"energy, eV": 1.43, "form": "The guest is on a site of Si, 0.29 Å from its centre. Empty site: Si (3.2 Å from the guest)."}}, "hops": [{"from": "A", "to": "B", "in which": "an atom of Si moves 2.44 Å", "top, eV": 1.56}, {"from": "B", "to": "A", "in which": "an atom of Si moves 2.44 Å", "top, eV": 1.56}, {"from": "A", "to": "A", "in which": "the guest moves 1.58 Å", "top, eV": 0.32}]}, "run_times": ["r²SCAN relaxation of the perfect supercell, in our DFT code (192 atoms): 130 s on 16 vCPUs (AMD EPYC).", "r²SCAN single points at the full cutoff, on the fine mesh with a search for lower electronic states, and on the coarse mesh, in our DFT code, 2 runs (191 to 192 atoms): 823 to 956 s each on 32 vCPUs (AMD EPYC).", "single points in PBEsol, RPBE, optB86b-vdW, in our DFT code, 2 runs (191 to 192 atoms): 189 to 265 s each on 8 vCPUs (AMD EPYC).", "relaxations of a reference crystal or molecule in each functional, in our DFT code, 8 runs (1 to 8 atoms): 4 to 53 s each on 8 vCPUs (AMD EPYC).", "a search for forms and paths with the learned potential PET-OMat-S 1.0, which only proposes structures (191 atoms): 935 s on 8 vCPUs (AMD EPYC).", "a stretch of the search for the lowest path, which is many r²SCAN relaxations and elastic bands, in our DFT code (191 atoms): 124 s on one H100.", "r²SCAN single points at the full cutoff, on the fine mesh with a search for lower electronic states, and on the coarse mesh, in our DFT code, 6 runs (191 to 192 atoms): 45 to 55 s each on one H100.", "single points in PBEsol, RPBE, optB86b-vdW, in our DFT code, 2 runs (191 to 192 atoms): 17 to 38 s each on one H100.", "a search for single sites' forms with the learned potential PET-OMat-S 1.0, which only proposes structures, 2 runs (191 to 192 atoms): 49 to 248 s each on 4 vCPUs (Intel Xeon).", "r²SCAN relaxations of one site, in our DFT code, 2 runs (191 to 192 atoms): 141 to 171 s each on 8 vCPUs (AMD EPYC, AMD EPYC 9755)."]}